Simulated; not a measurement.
{"formula": "Y3Ir2PdIn2Sn", "space_group": "Amm2", "property": "surface energy and work function", "of": {"face": "(0 1 0)", "terminations": ["half a plane of In, with Ir at 0.45 Å beneath it as cut", "half a plane of In, with YPdSn at 1.70 Å beneath it as cut"]}, "method": {"name": "r²SCAN on a slab", "program": "dft", "known_error": "In our r²SCAN tests, work functions were 0.2 eV too low on average and up to 0.7 (37 faces of 16 crystals), and five elements' mean surface energies within 21% of measurement; compounds' are untested."}, "notes": ["The surface stress is rough: in our test on one face of a metal, it went from 0.8 to 1.9 N/m with the mesh and the thickness.", "The cut leaves half of one plane on each side, and a face that ends in a whole plane can have very different values.", "The slab's two sides differ, so its energy and stress are their means, and any pair of numbers is in the order of the terminations.", "The slab is bare and stoichiometric. A learned potential (PET-OMat) chose its cut and starting positions, from which r²SCAN relaxed it, with its middle held. A reconstruction may have been missed, and no other thickness was tried.", "The values leave out spin–orbit coupling."], "structure": {"cell": {"a": 3.872, "b": 13.085, "c": 7.558}, "sites": [["Y", "2a", 0, 0, 0], ["Y", "4d", 0, 0.206, 0.3831], ["Ir", "4e", 0.5, 0.1646, 0.0916], ["Pd", "2a", 0, 0, 0.585], ["In", "4e", 0.5, 0.1303, 0.719], ["Sn", "2b", 0.5, 0, 0.3298]], "relaxed_in": "r²SCAN", "starting_structure": "a calculated one from the Open Quantum Materials Database", "slab": {"atoms": 36, "thickness_A": 13.1, "surface_cell": {"a": 3.87, "b": 15.12, "gamma": 90.0}}}, "values": {"mean_surface_energy_J_per_m2": 1.36, "work_function_eV": [3.83, 3.93], "mean_tensile_surface_stress_averaged_over_directions_N_per_m": 1.0, "outer_atoms_move_out_from_slab_middle_A": [{"In": 0.09}, {"In": -0.22}]}, "ground_state": {"method": "r²SCAN", "program": "dft", "energy_above_hull_meV_per_atom": 8, "magnetic_order": "none"}, "notes_on_the_results": {"notes": ["The cut breaks 10.2 Y–In (3.14 to 3.34 Å), 6.8 Y–Ir (2.98 Å), 6.8 Y–Sn (3.34 Å), 3.4 Ir–In (2.85 Å), 3.4 Ir–Sn (2.81 Å), 3.4 Pd–In (2.77 Å), 3.4 Y–Pd (3.10 Å), 1.7 In–In (3.41 Å) and 1.7 In–Sn (3.40 Å) bonds per nm², for the two new faces together.", "Another cut of this face gives 1.3 J/m², as the mean of its two sides.", "Another cut of this face gives 1.35 J/m²."]}, "run_times": {"this_property": ["The learned potential PET-OMat, first guess at the structure, which DFT may not use (9 atoms): 10 s on 4 vCPUs (AMD EPYC).", "The learned potential PET-OMat, screening and relaxations of candidate slabs, 3 runs (at most 112 atoms): from 52 s (1 face) to 2.6 min (12 faces) on 16 vCPUs, summing to 4.5 min.", "r²SCAN relaxation in a fixed cell, 7 runs (cell with vacuum, 5 steps): from 20 s (18 atoms, 50 k-points) to 4.7 min (72 atoms, 15 k-points) on 16 vCPUs, summing to 11 min.", "r²SCAN single point, 12 runs: from 21 s (9 atoms, 1,120 k-points) to 5.5 min (72 atoms, 28 k-points, cell with vacuum) on 16 vCPUs, summing to 16 min.", "Together these used 8.3 vCPU-hours.", "These runs were for 7 cuts of its faces together."]}}